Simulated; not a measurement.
{"title": "The resistivity that dilute N adds to Ti5Si3", "method": "Plane-wave PAW DFT in our DFT code, at 570 eV with a Fermi–Dirac smearing of 0.1 eV. In a small cell of 96 sites, r²SCAN relaxed each defect from one or more shaken starts with no symmetry, and the lowest end was searched for lower electronic and magnetic states in each functional but LAK, which is run without spin, and only where r²SCAN finds no moment. A moment that gains under 0.01 eV is dropped. That form, and up to two within 0.2 eV of it, were then relaxed with their symmetry held in a large cell of 192 sites at the crystal's own lattice, which chose between them. The resistivity is that of a lone defect in the infinite metal, to all orders in the large cell's self-consistent potential (on 3×3×3 k-points), and is averaged over its equivalent sites and orientations. One at.% is one defect for each 100 of the crystal's atoms. At the Ti site 4d and the Ti site 6g, a separate search in that small cell began with the guest in holes beside the empty site, or in the place of an unlike neighbour that had moved onto it. A few of its lowest new ends were further starts, and were ranked in the large cell too. One is taken if it's lower by about 0.02 eV or more. At the Ti site 4d, a lower form of another sort, with the guest well off that site or a host atom off its own, is given separately, as a pair. Its gain is from the final runs, while the energies of the next lowest ends are the relaxations', so the two can differ. PBEsol, RPBE and LAK take the same structure, scaled to their own volume of the crystal. It's the cold, dilute limit, with no phonons, clusters or Kondo effect, and with no spin–orbit coupling unless that is named.", "our tests": "In our r²SCAN tests on about ten symmetric defects in six good metals, a denser mesh or a smearing of 0.04 eV changed the resistivity by at most 2%, and a cell of half the size by at most 4% (or 5% for one very weak scatterer). On 28 impurities' places, about twice as many fresh starts of the same kinds found nothing lower by more than about 0.01 eV, but other kinds of start often did. The functionals' spread is no bound on the error. Every guest between the sites also had a separate search, which began with it in a host atom's place. That found a lower form for about one in twelve, all in compounds, and their records give that form or tell of it. About half of all the guests between the sites also had a wider search in VASP, which led to a form lower than ours for about 4% of them, so some of the rest probably have one too. Where H, B, C, N, O, F, P, S, Cl or Ar stands for a host atom, it was also searched from farther off that site. That found a lower form or pair at about one site in five, as their records say. Other guests had that search only in a few roomy hosts. About 600 of the searched sites also had a wider search in VASP, which led to a still lower form or pair at about 4% of them, so some of the rest probably have one too.", "lab check": "This method passed its lab check on elemental metals. The main method differed from the measured residual resistivities of 67 solutes and vacancies, in 12 elemental metals, by 30% on average, where our limit for passing is 35%. The 6 vacancies were off by a factor of 1.6 on average (5 too high), and the 12 solutes in cobalt by a factor of 1.6 on average (11 too low). The worst was a magnetic solute, too low by a factor of 4.9 in r²SCAN, but within a quarter in three other functionals. The main method differed from 6 less certain values, among them Ru's only two, by a factor of 2.3 on average. We found no measurement for Rh, Ir or a compound.", "host": {"formula": "Ti5Si3", "structure": "Mn5Si3 type", "space group": "P6_3/mcm (193)", "a, b and c in r²SCAN, Å": [7.444, 7.444, 5.115]}, "defects": [{"defect": "N between the sites", "the added resistivity in the dilute limit, in µΩ·cm per at.%, as a mean over directions": {"r²SCAN": 17.4, "PBEsol": 17.0, "RPBE": 17.4, "LAK": 17.9}, "the methods' range, as % of their mean": 5, "that resistivity along each axis, in r²SCAN": {"a": 21.6, "c": 8.93}, "that resistivity from the small cell, in r²SCAN": {"relaxed": 20.1}, "the relaxed defect, in r²SCAN": {"nearest atoms' distances from it, Å (and those of their sites in the perfect crystal)": ["6 Ti at 2.15 (2.26)"], "largest move of a host atom, Å": 0.11, "swelling of the crystal at a fixed number of sites, Å³, from the stress": -2.5}, "search": {"starts": 7, "of which ended in this form": 3, "next lowest ends, in r²SCAN": [{"eV higher, in the small cell": 3.23, "nearest atoms": {"Si": 1, "Ti": 3}, "shortest distance, Å": 1.75}, {"eV higher, in the small cell": 3.75, "nearest atoms": {"Si": 2, "Ti": 4}, "shortest distance, Å": 1.82}, {"eV higher, in the small cell": 4.49, "nearest atoms": {"Si": 1, "Ti": 2}, "shortest distance, Å": 1.74}]}, "doubts": ["Some of these results are doubtful; see the notes after them."], "notes_on_the_results": {"doubts": ["Defects add very much in this crystal, as they do in semimetals. The value is only the slope at vanishing concentration, with the pure, cold crystal's Fermi level. A whole at.% would shift and blur the bands, and may add far less, as it may at room temperature.", "The small cell's value is 16% higher, so the large one's may not have converged."]}}, {"defect": "N beside a vacancy on the Ti site 4d", "the added resistivity in the dilute limit, in µΩ·cm per at.%, as a mean over directions": {"r²SCAN": 111.0, "PBEsol": 107.0, "RPBE": 110.0, "LAK": 113.0}, "the methods' range, as % of their mean": 5, "that resistivity along each axis, in r²SCAN": {"a": 129.0, "c": 75.9}, "that resistivity from the small cell, in r²SCAN": {"relaxed": 113.0, "with the host's atoms left on their sites": 101.0}, "the relaxed defect, in r²SCAN": {"nearest atoms' distances from it, Å (and those of their sites in the perfect crystal)": ["1 Si at 1.77 (1.53)", "1 Ti at 2.01 (2.34)", "1 Ti at 2.02 (1.98)", "1 Ti at 2.18 (2.47)"], "largest move of a host atom, Å": 0.35, "distance from the site's middle, Å": 1.38, "swelling of the crystal at a fixed number of sites, Å³, from the stress": -1.3}, "search": {"starts": 6, "of which ended in this form": 3, "next lowest ends, in r²SCAN": [{"eV higher, in the large cell": 0.23, "nearest atoms": {"Si": 2, "Ti": 3}, "shortest distance, Å": 1.79}, {"eV higher, in the small cell": 0.59, "nearest atoms": {"Si": 2, "Ti": 2}, "shortest distance, Å": 1.84}, {"eV higher, in the small cell": 1.76, "nearest atoms": {"Si": 2, "Ti": 2}, "shortest distance, Å": 1.78}]}, "doubts": ["Some of these results are doubtful; see the notes after them."], "notes_on_the_results": {"doubts": ["Defects add very much in this crystal, as they do in semimetals. The value is only the slope at vanishing concentration, with the pure, cold crystal's Fermi level. A whole at.% would shift and blur the bands, and may add far less, as it may at room temperature.", "In r²SCAN it's only metastable, since the same atoms are 0.42 eV lower as a pair: N at a vacancy of Si, near Si on the Ti site 4d."]}}, {"defect": "N in a hole 2.4 Å from a vacancy on the Ti site 6g", "the added resistivity in the dilute limit, in µΩ·cm per at.%, as a mean over directions": {"r²SCAN": 87.2, "PBEsol": 84.5, "RPBE": 87.3, "LAK": 89.0}, "the methods' range, as % of their mean": 5, "that resistivity along each axis, in r²SCAN": {"a": 109.0, "c": 43.0}, "that resistivity from the small cell, in r²SCAN": {"relaxed": 87.8, "with the host's atoms left on their sites": 86.3}, "the relaxed defect, in r²SCAN": {"nearest atoms' distances from it, Å (and those of their sites in the perfect crystal)": ["1 Ti at 2.06 (2.08)", "2 Ti at 2.08 (2.26)", "2 Ti at 2.12 (2.27)"], "largest move of a host atom, Å": 0.18, "distance from the site's middle, Å": 2.44, "swelling of the crystal at a fixed number of sites, Å³, from the stress": -1.7}, "search": {"starts": 8, "of which ended in this form": 1, "next lowest ends, in r²SCAN": [{"eV higher, in the large cell": 2.68, "nearest atoms": {"Si": 1, "Ti": 2}, "shortest distance, Å": 1.74}, {"eV higher, in the large cell": 2.75, "nearest atoms": {"Si": 1, "Ti": 5}, "shortest distance, Å": 1.94}, {"eV higher, in the large cell": 2.86, "nearest atoms": {"Si": 1, "Ti": 5}, "shortest distance, Å": 1.94}]}, "doubts": ["Some of these results are doubtful; see the notes after them."], "notes_on_the_results": {"doubts": ["Defects add very much in this crystal, as they do in semimetals. The value is only the slope at vanishing concentration, with the pure, cold crystal's Fermi level. A whole at.% would shift and blur the bands, and may add far less, as it may at room temperature.", "In r²SCAN it lies 0.3 eV above two separate defects, N between the sites and a vacancy on the Ti site 6g, so it's probably only metastable against parting into those."]}}, {"defect": "N on the Si site", "the added resistivity in the dilute limit, in µΩ·cm per at.%, as a mean over directions": {"r²SCAN": 27.1, "PBEsol": 25.9, "RPBE": 27.7, "LAK": 29.0}, "the methods' range, as % of their mean": 11, "that resistivity along each axis, in r²SCAN": {"a": 34.6, "c": 12.1}, "that resistivity from the small cell, in r²SCAN": {"relaxed": 25.6, "with the host's atoms left on their sites": 14.2}, "the relaxed defect, in r²SCAN": {"nearest atoms' distances from it, Å (and those of their sites in the perfect crystal)": ["2 Ti at 2.01 (2.10)", "2 Ti at 2.49 (2.59)"], "largest move of a host atom, Å": 0.13, "distance from the site's middle, Å": 0.64, "swelling of the crystal at a fixed number of sites, Å³, from the stress": -9.3}, "search": {"starts": 7, "of which ended in this form": 7}, "doubts": ["Some of these results are doubtful; see the notes after them."], "notes_on_the_results": {"doubts": ["Defects add very much in this crystal, as they do in semimetals. The value is only the slope at vanishing concentration, with the pure, cold crystal's Fermi level. A whole at.% would shift and blur the bands, and may add far less, as it may at room temperature.", "In r²SCAN it lies 1.0 eV above two separate defects, N between the sites and a vacancy on the Si site, so it's probably only metastable against parting into those."]}}], "lower pairs": [{"defect": "N at a vacancy of Si, near Si on the Ti site 4d", "the added resistivity in the dilute limit, in µΩ·cm per at.%, as a mean over directions": {"r²SCAN": 113.0, "PBEsol": 108.0, "RPBE": 114.0, "LAK": 117.0}, "the methods' range, as % of their mean": 8, "its energy less that of N beside a vacancy on the Ti site 4d, which has the same atoms, eV": {"r²SCAN": -0.42, "PBEsol": -0.62, "RPBE": -0.36}, "that resistivity along each axis, in r²SCAN": {"a": 133.0, "c": 73.4}, "that resistivity from the small cell, in r²SCAN": {"relaxed": 115.0}, "the relaxed defect, in r²SCAN": {"nearest atoms' distances from it, Å (and those of their sites in the perfect crystal)": ["1 Ti at 1.96 (2.00)", "1 Ti at 2.01 (2.12)", "1 Ti at 2.16 (2.25)"], "largest move of a host atom, Å": 2.74, "distance from the site's middle, Å": 3.16, "its distance from the nearest site, which is Si's, Å": 0.83, "host atoms that moved over 1 Å": ["Si by 2.74 Å, to 0.14 Å from the nearest site, which is Ti's"], "swelling of the crystal at a fixed number of sites, Å³, from the stress": -10.9}, "search": {"starts": 7, "of which ended in this form": 1, "next lowest ends, in r²SCAN": [{"eV higher, in the large cell": 0.46, "nearest atoms": {"Si": 1, "Ti": 3}, "shortest distance, Å": 1.77}]}, "doubts": ["Some of these results are doubtful; see the notes after them."], "notes_on_the_results": {"doubts": ["Defects add very much in this crystal, as they do in semimetals. The value is only the slope at vanishing concentration, with the pure, cold crystal's Fermi level. A whole at.% would shift and blur the bands, and may add far less, as it may at room temperature.", "In r²SCAN it lies 3.4 eV above two separate defects, N between the sites and a vacancy on the Ti site 4d, so it's probably only metastable against parting into those."]}}], "where it sits": {"about": "Each place's energy over the lowest one's, in eV, with any host atom that it replaces returned to the crystal. Vibrations are left out, and this doesn't say how much dissolves. Those of the lower pairs that have a displaced host atom are left out of all this, and can be the lowest near a bound. The energies depend on the host's chemical potentials, and are given at the two outer bounds, where one of its own point defects costs nothing. A compound that forms a second phase first can stop an eV or more short of either. A functional is left out if those defects lack it, or if in it they would form by themselves. A place that is lowest at both bounds is lowest at any composition, and otherwise these don't settle it. The host's own defects that set the bounds are from separate runs, with a smearing of 0.03 eV.", "at the bound that is rich in Ti": {"between the sites": {"r²SCAN": 0.0, "PBEsol": 0.0, "RPBE": 0.0}, "beside a vacancy on the Ti site 4d": {"r²SCAN": 7.17, "PBEsol": 7.17, "RPBE": 6.51}, "in a hole 2.4 Å from a vacancy on the Ti site 6g": {"r²SCAN": 4.42, "PBEsol": 4.56, "RPBE": 4.08}, "on the Si site": {"r²SCAN": 2.16, "PBEsol": 2.25, "RPBE": 1.98}}, "at the bound that is rich in Si": {"between the sites": {"r²SCAN": 0.0, "PBEsol": 0.0, "RPBE": 0.0}, "beside a vacancy on the Ti site 4d": {"r²SCAN": 5.59, "PBEsol": 5.74, "RPBE": 5.08}, "in a hole 2.4 Å from a vacancy on the Ti site 6g": {"r²SCAN": 2.85, "PBEsol": 3.13, "RPBE": 2.65}, "on the Si site": {"r²SCAN": 4.78, "PBEsol": 4.62, "RPBE": 4.36}}, "halfway between those": {"between the sites": {"r²SCAN": 0.0, "PBEsol": 0.0, "RPBE": 0.0}, "beside a vacancy on the Ti site 4d": {"r²SCAN": 6.38, "PBEsol": 6.45, "RPBE": 5.8}, "in a hole 2.4 Å from a vacancy on the Ti site 6g": {"r²SCAN": 3.63, "PBEsol": 3.84, "RPBE": 3.36}, "on the Si site": {"r²SCAN": 3.47, "PBEsol": 3.43, "RPBE": 3.17}}}, "series": ["The resistivity of N between the sites in conductors for wiring (those whose own defects typically add over 60 µΩ·cm per at.%)", "The resistivity of foreign atoms between the sites of Ti5Si3", "The resistivity of N in place of an atom in conductors for wiring (those whose own defects typically add over 60 µΩ·cm per at.%)", "The resistivity of foreign atoms on the Ti site 4d of Ti5Si3", "The resistivity of foreign atoms on the Ti site 6g of Ti5Si3", "The resistivity of foreign atoms on the Si site of Ti5Si3", "The resistivity of N paired with a vacancy or a displaced atom in conductors for wiring (those whose own defects typically add over 60 µΩ·cm per at.%)"], "structures, in r²SCAN": {"crystal": {"primitive vectors, Å": [[0.0, 0.0, 5.1154], [7.4436, 0.0, 0.0], [-3.7218, 6.4464, 0.0]], "atoms, Å": ["Ti 0 4.2976 2.5577", "Ti 3.7218 2.1488 0", "Ti 3.7218 2.1488 2.5577", "Ti 0 4.2976 0", "Ti 1.8619 0 3.8366", "Ti 0.9309 1.6124 1.2788", "Ti -2.7909 4.8339 1.2788", "Ti -0.9309 1.6124 3.8366", "Ti 2.7909 4.8339 3.8366", "Ti 5.5818 0 1.2788", "Si 4.5266 0 3.8366", "Si 2.2633 3.9202 1.2788", "Si -1.4585 2.5262 1.2788", "Si -2.2633 3.9202 3.8366", "Si 1.4585 2.5262 3.8366", "Si 2.917 0 1.2788"], "supercell, in primitive vectors": [[0, 2, 0], [0, 0, 2], [3, 0, 0]]}, "N between the sites": {"place in the crystal, Å": [0.0, 0.0, 0.0], "nearest atoms, from there": ["N 0 0 0", "Ti 0.885 1.533 1.225", "Ti 0.885 -1.533 1.225", "Ti -1.771 0 1.225", "Ti 1.771 0 -1.225", "Ti -0.885 1.533 -1.225", "Ti -0.885 -1.533 -1.225", "Si -1.482 2.568 1.314", "Si 2.965 0 1.314", "Si -1.482 -2.568 1.314", "Si 1.482 2.568 -1.314", "Si 1.482 -2.568 -1.314", "Si -2.965 0 -1.314", "Ti 1.858 0 3.838", "Ti -0.929 1.609 3.838", "Ti -0.929 -1.609 3.838", "Ti 0.929 1.609 -3.838", "Ti 0.929 -1.609 -3.838", "Ti -1.858 0 -3.838", "Ti 3.704 2.138 0", "Ti 0 4.277 0", "Ti 3.704 -2.138 0", "Ti -3.704 2.138 0", "Ti 0 -4.277 0", "Ti -3.704 -2.138 0"]}, "N beside a vacancy on the Ti site 4d": {"place in the crystal, Å": [0.0, 4.298, 2.558], "nearest atoms, from there": ["N 0.961 0.795 0.58", "Ti 0.104 0.036 2.227", "Ti -0.048 -0.006 -2.385", "Si -2.25 -0.384 1.236", "Si -1.467 -1.766 -1.215", "Si -0.888 2.18 -1.3", "Si 1.479 -1.886 1.226", "Si 2.272 -0.487 -1.364", "Ti 1.713 2.027 -1.048", "Si 0.831 2.354 1.408", "Ti -0.919 -2.717 1.276", "Ti 0.916 -2.735 -1.275", "Ti -2.828 0.543 -1.294", "Ti 2.837 0.575 1.303", "Ti -1.953 2.192 1.267", "Ti 3.713 -2.139 -0.012", "Ti -3.724 -2.151 -0.001", "Ti -0.034 4.307 0.006", "Si 0.785 2.127 -3.741", "Si -0.778 2.13 3.746", "Si -1.433 -1.734 3.772", "Si 1.457 -1.751 -3.767", "Si 2.252 -0.358 3.79", "Si -2.257 -0.37 -3.828", "Ti 0.944 -2.672 3.808", "Ti -2.787 0.544 3.818", "Ti -0.933 -2.679 -3.819"]}, "N in a hole 2.4 Å from a vacancy on the Ti site 6g": {"place of the site that lost its atom, Å": [1.862, 0.0, 3.837], "nearest atoms, from there": ["N -2.002 0 -1.393", "Si -0.363 2.496 0.029", "Si -0.363 -2.496 0.029", "Si 2.751 0 -0.003", "Si 1.075 0 2.696", "Si 1.102 0 -2.704", "Ti -1.003 1.476 -2.474", "Ti -1.003 -1.476 -2.474", "Ti 1.849 2.086 -1.293", "Ti 1.849 -2.086 -1.293", "Ti 1.856 2.081 1.298", "Ti 1.856 -2.081 1.298", "Ti -2.745 1.49 -0.074", "Ti -2.745 -1.49 -0.074", "Ti -0.941 1.587 2.601", "Ti -0.941 -1.587 2.601", "Ti -3.7 0 -2.559", "Ti 3.729 0 2.541", "Ti 3.736 0 -2.536", "Ti -3.719 0 2.565", "Si 0.393 3.887 -2.559", "Si 0.393 -3.887 -2.559", "Si 0.405 3.904 2.551", "Si 0.405 -3.904 2.551", "Si -4.852 0 0.042", "Si -3.355 2.574 -2.595", "Si -3.355 -2.574 -2.595"]}, "N on the Si site": {"place in the crystal, Å": [4.527, 0.0, 3.837], "nearest atoms, from there": ["N 0.638 0 0", "Ti 1.929 -1.54 0", "Ti 1.929 1.54 0", "Ti -0.784 2.023 -1.251", "Ti -0.784 -2.023 -1.251", "Ti -0.784 2.023 1.251", "Ti -0.784 -2.023 1.251", "Ti 1.015 0 -2.457", "Ti 1.015 0 2.457", "Ti -2.783 0 0", "Si -1.661 0 -2.606", "Si -1.661 0 2.606", "Si 1.463 -2.517 -2.532", "Si 1.463 2.517 -2.532", "Si 1.463 -2.517 2.532", "Si 1.463 2.517 2.532", "Si 0.653 -3.872 0", "Si 0.653 3.872 0", "Si -3.052 2.528 0", "Si -3.052 -2.528 0", "Ti -0.801 2.152 -3.808", "Ti -0.801 -2.152 -3.808", "Ti -0.801 2.152 3.808", "Ti -0.801 -2.152 3.808"]}, "N at a vacancy of Si, near Si on the Ti site 4d": {"place of the site that lost its atom, Å": [0.0, 4.298, 2.558], "nearest atoms, from there": ["Si -0.115 -0.061 0.044", "Ti 0.221 -0.058 -2.382", "Ti -0.009 -0.006 2.496", "Si 0.806 2.147 1.258", "Si -0.75 2.14 -1.314", "Si 1.425 -1.824 1.287", "Si -1.478 -1.782 -1.311", "Si -2.301 -0.4 1.314", "Ti 2.717 0.438 1.128", "Ti -2.778 0.535 -1.244", "Ti -1.854 2.141 1.267", "Ti 1.932 2.073 -1.31", "N 2.704 0.238 -1.613", "Ti -0.973 -2.715 1.293", "Ti 0.866 -2.805 -1.257", "Ti 3.649 -2.132 -0.006", "Ti 0.003 4.253 -0.006", "Ti -3.704 -2.142 0.005", "Si -2.204 -0.384 -3.743", "Si 2.25 -0.382 3.79", "Si 0.813 2.142 -3.799", "Si -0.799 2.135 3.829", "Si -1.462 -1.768 3.83", "Si 1.436 -1.807 -3.878", "Ti 2.802 0.525 -3.747", "Ti 1.86 2.137 3.802", "Ti -1.84 2.146 -3.813", "Ti 4.614 0.543 -1.321", "Ti 3.608 -2.016 -2.505"]}}, "run_times": ["r²SCAN relaxation of the perfect crystal in our DFT code (16 atoms): 30 s on 8 vCPUs (AMD EPYC).", "r²SCAN relaxations from several starts, without symmetry, in our DFT code, 6 runs (96 to 97 atoms): 1,069 to 19,098 s each on 16 vCPUs (AMD EPYC, Intel Xeon, Intel Xeon 6975P-C, Intel Xeon Platinum 8375C).", "r²SCAN search for lower electronic states in our DFT code, 3 runs (96 to 97 atoms): 1,504 to 5,597 s each on 16 vCPUs (AMD EPYC, Intel Xeon 6975P-C).", "PBEsol stresses of the perfect crystal, for its volume, in our DFT code (16 atoms): 74 s on 8 vCPUs (AMD EPYC).", "PBEsol search for lower electronic states in our DFT code, 3 runs (96 to 97 atoms): 492 to 834 s each on 16 vCPUs (AMD EPYC 9755, Intel Xeon).", "RPBE stresses of the perfect crystal, for its volume, in our DFT code (16 atoms): 69 s on 8 vCPUs (AMD EPYC).", "RPBE search for lower electronic states in our DFT code, 3 runs (96 to 97 atoms): 677 to 878 s each on 16 vCPUs (AMD EPYC 9755, Intel Xeon).", "r²SCAN relaxation in our DFT code, 4 runs (192 to 193 atoms): 176 to 1,867 s each on 16 vCPUs (AMD EPYC 9755, Intel Xeon).", "r²SCAN residual resistivity in our DFT code, 13 runs (96 to 193 atoms): 274 to 1,512 s each on 16 vCPUs (AMD EPYC, AMD EPYC 9755, Intel Xeon, Intel Xeon 6975P-C).", "PBEsol residual resistivity in our DFT code, 5 runs (192 to 193 atoms): 196 to 840 s each on 16 vCPUs (AMD EPYC, Intel Xeon, Intel Xeon 6975P-C).", "RPBE residual resistivity in our DFT code, 4 runs (192 to 193 atoms): 325 to 874 s each on 16 vCPUs (AMD EPYC, AMD EPYC 9755, Intel Xeon).", "LAK stresses of the perfect crystal, for its volume, in our DFT code (16 atoms): 56 s on 8 vCPUs (AMD EPYC).", "LAK residual resistivity in our DFT code, 3 runs (192 to 193 atoms): 439 to 665 s each on 16 vCPUs (AMD EPYC, Intel Xeon, Intel Xeon 6975P-C).", "r²SCAN single point on the perfect supercell in our DFT code, 2 runs (96 to 192 atoms): 39 to 45 s each on 16 vCPUs (AMD EPYC).", "PBEsol single point on the perfect supercell in our DFT code (192 atoms): 77 s on 16 vCPUs (Intel Xeon).", "RPBE single point on the perfect supercell in our DFT code (192 atoms): 50 s on 16 vCPUs (AMD EPYC).", "r²SCAN stresses of the perfect crystal, for its volume, in our DFT code (16 atoms): 64 s on 8 vCPUs (AMD EPYC).", "r²SCAN relaxation in our DFT code, in which at least one calculation stopped for want of memory, 5 runs: 416 to 1,264 s each on 16 vCPUs (AMD EPYC 9755, Intel Xeon).", "r²SCAN relaxation in our DFT code, 5 runs (192 atoms): 28 to 62 s each on one H100.", "r²SCAN search for lower electronic states in our DFT code, in which at least one calculation stopped for want of memory, 2 runs: 643 to 878 s each on 16 vCPUs (AMD EPYC 9755, Intel Xeon).", "r²SCAN search for lower electronic states in our DFT code, 2 runs (96 atoms): 81 to 101 s each on one H100.", "PBEsol search for lower electronic states in our DFT code, in which at least one calculation stopped for want of memory, 2 runs: 125 to 138 s each on 16 vCPUs (AMD EPYC, AMD EPYC 9R45).", "PBEsol search for lower electronic states in our DFT code, 2 runs (96 atoms): 29 s each on one H100.", "RPBE search for lower electronic states in our DFT code, in which at least one calculation stopped for want of memory, 2 runs: 115 to 270 s each on 16 vCPUs (AMD EPYC, Intel Xeon 6975P-C).", "RPBE search for lower electronic states in our DFT code, 2 runs (96 atoms): 33 to 34 s each on one H100.", "RPBE residual resistivity in our DFT code, in which at least one calculation stopped for want of memory: 736 s on 16 vCPUs (Intel Xeon 6975P-C).", "RPBE residual resistivity in our DFT code (192 atoms): 33 s on one H100.", "LAK residual resistivity in our DFT code, in which at least one calculation stopped for want of memory, 2 runs: 428 to 532 s each on 16 vCPUs (Intel Xeon, Intel Xeon 6975P-C).", "LAK residual resistivity in our DFT code, 2 runs (192 atoms): 33 to 45 s each on one H100."]}